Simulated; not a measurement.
{"material": "RuZn₃ on Ge(001)", "family": "metallic compounds on silicon and germanium", "design": {"semiconductor": "Ge", "face": "(001)", "contact": "RuZn3"}, "name": "RuZn₃ on Ge(001)", "semiconductor": "Ge", "semiconductor_face": "(001)", "contact": "RuZn3", "contact_structure": "relaxed from COD 7007706", "contact_space_group": "I4/mmm", "spin": "none, so any magnetic order is left out", "terminating_element": null, "segregated_element": null, "method": "Periodic cells of alternating semiconductor and contact, each with two interfaces and its own orientation of the contact, which takes the strain. The learned potential PET-MAD chose each cell's endings and arrangement. Our DFT code then relaxed all but the semiconductor's middle in r²SCAN (PAW, 480 eV). A barrier joins r²SCAN's Fermi level to the bulk's HSE06 band edges through the electrostatic potential in that middle, with spin–orbit coupling in the valence edge. It and the interface energy are means of the cell's two interfaces. The interface energy is against the bulk semiconductor and the strained contact, whose strain energy is the learned potential's, at the chemical potentials given, which are in the middle of any range that is left free, and against the pure element for any added atoms. That with no reservoir has each cell at the potentials that favour it least, of those that the two crystals allow. A relaxation has settled once its forces are under 0.12 eV/Å and the next step promises under 0.03 eV, or once they are under 0.35 eV/Å and two steps have gained under 0.03 eV.", "check_against_measurements": {"summary": "This method failed its comparison with measurements on such contacts. Against published barriers of 12 compound contacts on Si and Ge, half of them sputtered nitrides and most with one reading, it was 0.30 eV off (root mean square). The difference between two contacts was 0.36 eV off, which is worse than the 0.26 eV of predicting none, and had the right sign in only 7 of 18 pairs that differ by 0.2 eV or more. Three of the nitrides, including the worst miss, had an amorphous layer at the interface, which the calculation lacks, but it fails without them too. SiGe and interface energies are unchecked. So these values are this method's, and aren't known to be a real contact's.", "properties": {}}, "known_limit": "In the comparison with measurements, six of the seven contacts on Ge whose electron barriers were calculated under 0.35 eV measure 0.49 to 0.60 eV. So a low calculated electron barrier on Ge, or a high one for holes, is probably not a real contact's.", "notes": ["with one cell, the barrier is that of the arrangement found, and another search could give a different one", "every interface is clean and at 0 K; the search lets the outer 3 to 4 Å of each crystal mix, which for a reactive metal can take up most or all of the contact, as that may be only 11 Å thick", "the search is short and can miss the lowest arrangement, and the barriers have no image lowering or band bending", "the k-mesh is shifted to leave out the zone's centre, so states at a band's very edge aren't sampled; a negative barrier means that the Fermi level lies in the band, and its size is rough", "VASP supplied the band edges' small steps from the k-mesh to the true extrema, and the spin–orbit shift"], "caution": "Some of these results are doubtful; see the notes after them.", "electron_barrier_eV": 0.63, "hole_barrier_eV": 0.02, "hse06_band_gap_eV": 0.65, "interface_energy_J_per_m2": 0.95, "interface_energy_with_no_reservoir_J_per_m2": 0.96, "values_are": "means over the cells", "cells_without_a_result": 0, "barrier_standard_error_eV": 0.14, "barrier_standard_error_is": "from the 0.14 eV by which such a contact's cells usually scatter", "chemical_potentials_against_the_elements_eV": {"Ge": 0.0, "Ru": -0.34, "Zn": -0.11}, "cells": [{"contact_face": "(001)", "contact_strains_percent": [-4.1, -4.1], "area_angstrom2": 64.4, "formula": "Ge68Ru17Zn52", "electron_barrier_eV": 0.63, "hole_barrier_eV": 0.02, "interface_energy_J_per_m2": 0.95, "rough_electron_barriers_at_the_semiconductors_upper_and_lower_faces_from_the_field_in_its_middle_eV": [0.55, 0.7], "k_mesh": [4, 4, 1], "largest_force_eV_per_angstrom": 0.112, "relaxation_settled": true, "thickest_mixed_layer_angstrom": 0.0, "contact_atoms": 69, "contact_atoms_over_3.6_angstrom_from_the_semiconductors": 50, "structure_from_the_learned_potential": {"lattice_angstrom": [[8.027, 0.0, 0.0], [0.0, 8.027, 0.0], [-2.319, -2.368, 39.1]], "species": ["Zn", "Zn", "Zn", "Zn", "Zn", "Zn", "Zn", "Zn", "Zn", "Zn", "Ru", "Ru", "Zn", "Zn", "Ru", "Zn", "Zn", "Zn", "Zn", "Ge", "Ge", "Ge", "Ge", "Ge", "Ge", "Ge", "Ge", "Ge", "Ge", "Ge", "Ge", "Ge", "Ge", "Ge", "Ge", "Ge", "Ge", "Ge", "Ge", "Ge", "Ge", "Ge", "Ge", "Ge", "Ge", "Ge", "Ge", "Ge", "Ge", "Ge", "Ge", "Ge", "Ge", "Ge", "Ge", "Ge", "Ge", "Ge", "Ge", "Ge", "Ge", "Ge", "Ge", "Ge", "Ge", "Ge", "Ge", "Ge", "Ge", "Ge", "Ge", "Ge", "Ge", "Ge", "Ge", "Ge", "Ge", "Ge", "Ge", "Ge", "Ge", "Ge", "Ge", "Ge", "Ge", "Ge", "Ge", "Zn", "Zn", "Zn", "Zn", "Zn", "Zn", "Ru", "Ru", "Ru", "Ru", "Zn", "Zn", "Zn", "Zn", "Zn", "Zn", "Zn", "Zn", "Zn", "Zn", "Ru", "Ru", "Ru", "Ru", "Ru", "Zn", "Zn", "Zn", "Zn", "Zn", "Zn", "Zn", "Zn", "Zn", "Zn", "Zn", "Zn", "Zn", "Zn", "Zn", "Zn", "Zn", "Zn", "Zn", "Zn", "Ru", "Ru", "Ru", "Ru", "Ru"], "cartesian_positions_angstrom": [[4.031, 8.034, -15.598], [3.205, 5.606, -15.483], [4.855, 2.44, -15.482], [2.409, 3.227, -15.46], [1.57, 0.76, -15.472], [5.651, 4.818, -15.456], [6.489, 7.285, -15.467], [8.044, 4.026, -15.436], [7.253, 1.654, -15.422], [0.808, 6.394, -15.422], [3.322, 1.552, -13.731], [4.733, 6.489, -13.727], [7.167, 5.546, -13.562], [0.897, 2.499, -13.559], [8.042, 8.04, -13.419], [4.029, 4.022, -13.304], [5.666, 0.811, -13.208], [2.389, 7.231, -13.21], [8.045, 4.025, -11.813], [3.878, 2.215, -11.461], [4.17, 5.828, -11.461], [0.072, 6.461, -11.405], [7.974, 1.588, -11.405], [5.931, 2.02, -10.032], [2.116, 6.024, -10.031], [6.094, 6.086, -9.94], [1.953, 1.957, -9.941], [6.072, 4.029, -8.564], [1.969, 4.014, -8.565], [5.97, 0.05, -8.514], [2.071, 7.993, -8.513], [4.019, 4.017, -7.165], [8.032, 8.031, -7.142], [8.033, 4.018, -7.088], [4.02, 0.004, -7.045], [4.016, 5.997, -5.68], [4.013, 2.036, -5.68], [-0.004, 6.038, -5.685], [0.006, 1.996, -5.685], [6.02, 2.007, -4.257], [6.02, 6.02, -4.257], [2.007, 2.007, -4.257], [2.007, 6.02, -4.257], [6.02, 4.013, -2.838], [6.02, 8.027, -2.838], [2.007, 4.013, -2.838], [2.007, 8.027, -2.838], [0.0, 0.0, -1.419], [0.0, 4.013, -1.419], [4.013, 0.0, -1.419], [4.013, 4.013, -1.419], [0.0, 2.007, 0.0], [0.0, 6.02, 0.0], [4.013, 2.007, 0.0], [4.013, 6.02, 0.0], [2.007, 6.02, 1.419], [2.007, 2.007, 1.419], [6.02, 6.02, 1.419], [6.02, 2.007, 1.419], [2.007, 8.027, 2.838], [2.007, 4.013, 2.838], [6.02, 8.027, 2.838], [6.02, 4.013, 2.838], [4.013, 4.013, 4.257], [4.013, 0.0, 4.257], [8.027, 4.013, 4.257], [8.027, 0.0, 4.257], [4.039, 6.023, 5.689], [4.033, 1.996, 5.677], [8.0, 6.027, 5.695], [7.984, 2.006, 5.679], [1.996, 1.982, 7.019], [2.01, 6.062, 7.054], [6.004, 1.975, 7.183], [6.014, 6.019, 7.2], [2.076, 4.003, 8.359], [1.993, 0.032, 8.49], [6.002, 3.984, 8.649], [5.989, 8.017, 8.692], [0.169, 3.858, 9.884], [3.891, 4.141, 10.017], [0.061, 7.892, 10.03], [3.906, 0.158, 10.043], [3.282, 6.18, 11.356], [0.684, 5.824, 11.35], [0.659, 1.85, 11.37], [3.6, 2.204, 11.563], [6.525, 3.934, 11.888], [2.461, 4.122, 13.375], [5.66, 5.799, 13.422], [0.816, 7.461, 13.443], [4.384, 0.612, 13.445], [7.318, 2.237, 13.5], [1.879, 1.702, 13.546], [4.832, 3.1, 13.63], [0.113, 5.07, 13.687], [3.265, 6.44, 13.801], [0.917, 3.256, 15.463], [6.528, 4.053, 15.473], [5.752, 1.631, 15.517], [0.127, 0.885, 15.531], [7.303, 6.527, 15.537], [4.124, 4.821, 15.549], [2.499, 0.085, 15.563], [4.918, 7.264, 15.582], [3.332, 2.435, 15.598], [1.676, 5.673, 15.625], [4.948, 3.275, 17.479], [1.727, 1.664, 17.502], [6.529, 0.062, 17.424], [3.291, 6.471, 17.475], [0.088, 4.818, 17.458], [4.13, 0.858, 17.621], [0.886, 7.272, 17.613], [5.724, 5.681, 17.599], [2.518, 4.057, 17.616], [7.339, 2.44, 17.585], [5.735, 1.655, 19.59], [2.499, 0.052, 19.589], [7.315, 6.476, 19.562], [4.123, 4.876, 19.569], [0.921, 3.25, 19.59], [3.337, 2.458, 19.596], [0.092, 0.852, 19.588], [4.913, 7.294, 19.572], [1.701, 5.667, 19.576], [6.537, 4.051, 19.579], [4.953, 3.246, 21.588], [1.711, 1.651, 21.57], [6.496, 0.063, 21.587], [3.317, 6.491, 21.553], [0.101, 4.844, 21.551], [4.098, 0.853, 21.716], [0.856, 7.258, 21.662], [5.721, 5.669, 21.622], [2.564, 4.073, 21.66], [7.354, 2.455, 21.712]]}, "structure_relaxed_in_r2scan": {"lattice_angstrom": [[8.027, 0.0, 0.0], [0.0, 8.027, 0.0], [-2.314, -2.375, 39.086]], "species": ["Zn", "Zn", "Zn", "Zn", "Zn", "Zn", "Zn", "Zn", "Zn", "Zn", "Ru", "Ru", "Zn", "Zn", "Ru", "Zn", "Zn", "Zn", "Zn", "Ge", "Ge", "Ge", "Ge", "Ge", "Ge", "Ge", "Ge", "Ge", "Ge", "Ge", "Ge", "Ge", "Ge", "Ge", "Ge", "Ge", "Ge", "Ge", "Ge", "Ge", "Ge", "Ge", "Ge", "Ge", "Ge", "Ge", "Ge", "Ge", "Ge", "Ge", "Ge", "Ge", "Ge", "Ge", "Ge", "Ge", "Ge", "Ge", "Ge", "Ge", "Ge", "Ge", "Ge", "Ge", "Ge", "Ge", "Ge", "Ge", "Ge", "Ge", "Ge", "Ge", "Ge", "Ge", "Ge", "Ge", "Ge", "Ge", "Ge", "Ge", "Ge", "Ge", "Ge", "Ge", "Ge", "Ge", "Ge", "Zn", "Zn", "Zn", "Zn", "Zn", "Zn", "Ru", "Ru", "Ru", "Ru", "Zn", "Zn", "Zn", "Zn", "Zn", "Zn", "Zn", "Zn", "Zn", "Zn", "Ru", "Ru", "Ru", "Ru", "Ru", "Zn", "Zn", "Zn", "Zn", "Zn", "Zn", "Zn", "Zn", "Zn", "Zn", "Zn", "Zn", "Zn", "Zn", "Zn", "Zn", "Zn", "Zn", "Zn", "Zn", "Ru", "Ru", "Ru", "Ru", "Ru"], "cartesian_positions_angstrom": [[4.028, 8.036, -15.6], [3.209, 5.595, -15.486], [4.852, 2.452, -15.488], [2.407, 3.231, -15.451], [1.59, 0.764, -15.45], [5.656, 4.816, -15.449], [6.466, 7.285, -15.452], [8.047, 4.024, -15.441], [7.249, 1.663, -15.398], [0.81, 6.386, -15.405], [3.346, 1.564, -13.744], [4.714, 6.485, -13.742], [7.156, 5.563, -13.539], [0.903, 2.479, -13.537], [8.038, 8.034, -13.433], [4.031, 4.023, -13.337], [5.662, 0.802, -13.181], [2.394, 7.251, -13.181], [8.042, 4.022, -11.788], [3.85, 2.276, -11.474], [4.194, 5.768, -11.475], [0.058, 6.464, -11.42], [7.989, 1.578, -11.422], [5.932, 2.04, -10.049], [2.112, 5.999, -10.047], [6.096, 6.098, -9.936], [1.948, 1.939, -9.934], [6.074, 4.036, -8.566], [1.964, 4.002, -8.566], [5.963, 0.065, -8.526], [2.074, 7.973, -8.524], [4.019, 4.016, -7.17], [8.03, 8.03, -7.156], [8.031, 4.017, -7.086], [4.018, 0.004, -7.048], [4.017, 5.995, -5.685], [4.011, 2.038, -5.684], [-0.008, 6.041, -5.69], [0.01, 1.992, -5.69], [6.02, 2.007, -4.257], [6.02, 6.02, -4.257], [2.007, 2.007, -4.257], [2.007, 6.02, -4.257], [6.02, 4.013, -2.838], [6.02, 8.027, -2.838], [2.007, 4.013, -2.838], [2.007, 8.027, -2.838], [0.0, 0.0, -1.419], [0.0, 4.013, -1.419], [4.013, 0.0, -1.419], [4.013, 4.013, -1.419], [0.0, 2.007, 0.0], [0.0, 6.02, 0.0], [4.013, 2.007, 0.0], [4.013, 6.02, 0.0], [2.007, 6.02, 1.419], [2.007, 2.007, 1.419], [6.02, 6.02, 1.419], [6.02, 2.007, 1.419], [2.007, 8.027, 2.838], [2.007, 4.013, 2.838], [6.02, 8.027, 2.838], [6.02, 4.013, 2.838], [4.013, 4.013, 4.257], [4.013, 0.0, 4.257], [8.027, 4.013, 4.257], [8.027, 0.0, 4.257], [4.034, 6.023, 5.686], [4.033, 1.993, 5.674], [7.996, 6.03, 5.696], [7.982, 2.009, 5.678], [1.994, 1.98, 7.02], [2.008, 6.084, 7.058], [6.002, 1.971, 7.172], [6.005, 6.024, 7.188], [2.08, 4.017, 8.336], [1.987, 0.048, 8.519], [5.989, 3.982, 8.624], [5.975, 8.018, 8.668], [0.167, 3.867, 9.848], [3.872, 4.131, 10.012], [0.026, 7.899, 10.033], [3.915, 0.155, 10.062], [3.284, 6.175, 11.376], [0.676, 5.815, 11.351], [0.538, 1.874, 11.389], [3.647, 2.221, 11.593], [6.524, 3.889, 11.865], [2.491, 4.133, 13.333], [5.677, 5.757, 13.444], [0.87, 7.43, 13.441], [4.347, 0.626, 13.488], [7.318, 2.245, 13.564], [1.864, 1.741, 13.486], [4.862, 3.115, 13.646], [0.118, 5.022, 13.691], [3.3, 6.417, 13.822], [0.925, 3.25, 15.493], [6.54, 4.035, 15.522], [5.77, 1.622, 15.548], [0.146, 0.889, 15.552], [7.308, 6.519, 15.532], [4.137, 4.812, 15.581], [2.501, 0.089, 15.536], [4.923, 7.262, 15.606], [3.337, 2.431, 15.583], [1.682, 5.666, 15.631], [4.948, 3.255, 17.508], [1.752, 1.647, 17.519], [6.548, 0.039, 17.45], [3.28, 6.485, 17.491], [0.089, 4.846, 17.49], [4.148, 0.846, 17.628], [0.897, 7.278, 17.625], [5.711, 5.666, 17.62], [2.517, 4.053, 17.619], [7.359, 2.443, 17.609], [5.742, 1.646, 19.585], [2.508, 0.044, 19.597], [7.324, 6.465, 19.574], [4.12, 4.869, 19.574], [0.932, 3.251, 19.588], [3.343, 2.451, 19.595], [0.108, 0.848, 19.588], [4.916, 7.276, 19.582], [1.706, 5.663, 19.587], [6.537, 4.05, 19.588], [4.956, 3.242, 21.552], [1.719, 1.646, 21.542], [6.509, 0.06, 21.551], [3.312, 6.486, 21.545], [0.112, 4.84, 21.54], [4.118, 0.845, 21.726], [0.85, 7.265, 21.666], [5.724, 5.669, 21.674], [2.581, 4.055, 21.664], [7.349, 2.452, 21.722]]}}], "notes_on_the_results": {"notes": ["at hole barriers under 0.02 eV the Fermi level is inside r²SCAN's own valence band, whose holes may hold the barrier up"]}, "run_times": ["structure search with the learned potential PET-MAD (137 atoms): 621 s on 16 vCPUs (Intel Xeon).", "r²SCAN relaxation in our DFT code (137 atoms): 348 s on 16 vCPUs (Intel Xeon).", "r²SCAN single point in our DFT code (137 atoms): 4,927 s on 16 vCPUs (Intel Xeon)."]}